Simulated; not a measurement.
{"formula": "CaHfWO6", "space_group": "P-31c", "property": "electric field gradients and quadrupole couplings", "method": {"name": "r²SCAN", "program": "dft", "known_error": "In our tests on 74 crystals, 83 quadrupole couplings of various elements lay typically 10% from the measured ones, and within 25% four times in five, though small ones can be far off."}, "notes": ["The gradients are for atoms at rest. Vzz is the tensor's principal value of largest size. A coupling is the size of eQVzz/h, for the isotope's tabulated quadrupole moment Q (Stone, IAEA, INDC(NDS)-0833, 2021).", "Spin–orbit coupling is left out, which can move the gradients at and beside Hf and W. In our tests it moved some heavy elements' by next to nothing, and Bi's in Bi₂Se₃ by over half.", "We haven't compared a gradient at W with measurement, so the known error doesn't cover it.", "The remaining notes are on the crystal's structure and ground state.", "In a wide-gap oxide of Ti, V, Nb, Ta, Mo or W, the gap in r²SCAN is typically 0 to 15% below the measured edge of absorption, by our tests."], "values": {"sites": {"Ca": {"Vzz_1e21_V_per_m2": 0.07, "asymmetry": 0.0, "isotope": "43Ca", "quadrupole_coupling_size_MHz": 0.069, "highest_NQR_line_MHz": 0.015}, "Hf": {"Vzz_1e21_V_per_m2": 12.5, "asymmetry": 0.0, "isotope": "177Hf", "quadrupole_coupling_size_MHz": 1018, "highest_NQR_line_MHz": 218}, "W": {"Vzz_1e21_V_per_m2": 5.27, "asymmetry": 0.0}, "O": {"Vzz_1e21_V_per_m2": 1.26, "asymmetry": 0.21, "Vzz_axis": "at 25° to its shortest bond (to W)", "isotope": "17O", "quadrupole_coupling_size_MHz": 0.781, "highest_NQR_line_MHz": 0.232}}}, "structure": {"cell": {"a": 5.313, "c": 9.839}, "sites": [["Ca", "2b", 0, 0, 0], ["Hf", "2c", "1/3", "2/3", 0.25], ["W", "2d", "2/3", "1/3", 0.25], ["O", "12i", 0.0215, 0.3786, 0.6412]], "relaxed_in": "r²SCAN", "starting_structure": "a calculated one from the Alexandria database"}, "ground_state": {"method": "r²SCAN", "program": "dft", "energy_above_hull_meV_per_atom": 106, "magnetic_order": "none"}, "notes_on_the_results": {"notes": ["By Löwdin's projections, O's p orbital along the axis of Vzz holds 1.63 electrons, and the two across it 1.66 each on average. These counts move charge from anions to cations, so they compare only between sites with like neighbours, and to about 0.03 electron. In our tests an imbalance of under 0.2 electron followed the gradient poorly."]}, "run_times": {"this_property": ["r²SCAN single point with electric field gradients (18 atoms, 196 k-points): 19 s on 4 vCPUs (AMD EPYC).", "r²SCAN single point (18 atoms, 196 k-points): 25 s on 4 vCPUs (AMD EPYC).", "Together these used 2.9 vCPU-minutes."]}}